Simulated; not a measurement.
{"formula": "RbNaAgBi", "space_group": "P2_1/m", "property": "electric field gradients and quadrupole couplings", "method": {"name": "r²SCAN+rVV10", "program": "dft", "known_error": "In our tests on 74 crystals, 83 quadrupole couplings of various elements lay typically 10% from the measured ones, and within 25% four times in five, though small ones can be far off."}, "notes": ["The gradients are for atoms at rest. Vzz is the tensor's principal value of largest size. A coupling is the size of eQVzz/h, for the isotope's tabulated quadrupole moment Q (Stone, IAEA, INDC(NDS)-0833, 2021, and for Bi arXiv:2503.19488). The gradients are calculated with harder PAW data than usual, which can change the gradients at elements other than Bi by about a tenth.", "Spin–orbit coupling is left out, which can move the gradients at and beside Bi. In our tests it moved some heavy elements' by next to nothing, and Bi's in Bi₂Se₃ by over half.", "The remaining notes are on the crystal's structure and ground state.", "With spin–orbit coupling a gap in r²SCAN+rVV10 is usually too narrow, so it needn't be nearer the real one than the gap without."], "caution": "The crystal's structure or ground state is in some doubt; see the notes after the results.", "values": {"sites": {"Rb": {"Vzz_1e21_V_per_m2": -3.06, "asymmetry": 0.25, "isotope": "87Rb", "quadrupole_coupling_size_MHz": 9.87, "highest_NQR_line_MHz": 4.98}, "Na": {"Vzz_1e21_V_per_m2": 0.55, "asymmetry": 0.07, "isotope": "23Na", "quadrupole_coupling_size_MHz": 1.38, "highest_NQR_line_MHz": 0.689}, "Ag": {"Vzz_1e21_V_per_m2": -18.0, "asymmetry": 0.41}, "Bi": {"Vzz_1e21_V_per_m2": 23.4, "asymmetry": 0.77, "Vzz_axis": "at 34° to its shortest bond (to Ag)", "isotope": "209Bi", "quadrupole_coupling_size_MHz": 239, "highest_NQR_line_MHz": 37.8}}}, "structure": {"cell": {"a": 5.982, "b": 5.886, "c": 7.592, "beta": 105.35}, "sites": [["Rb", "2e", 0.4233, 0.25, 0.8205], ["Na", "2e", 0.8034, 0.25, 0.5082], ["Ag", "2a", 0, 0, 0], ["Bi", "2e", 0.2261, 0.25, 0.3055]], "relaxed_in": "r²SCAN+rVV10", "starting_structure": "a calculated one from the Open Quantum Materials Database"}, "ground_state": {"method": "r²SCAN+rVV10", "program": "dft", "energy_above_hull_meV_per_atom": 13, "magnetic_order": "none"}, "notes_on_the_results": {"notes": ["By Löwdin's projections, Bi's p orbital along the axis of Vzz holds 1.37 electrons, and the two across it 1.55 each on average. These counts move charge from anions to cations, so they compare only between sites with like neighbours, and to about 0.03 electron. In our tests an imbalance of under 0.2 electron followed the gradient poorly.", "The remaining notes are on the crystal's structure and ground state.", "At its size, the gap in r²SCAN+rVV10 is typically 20 to 40% too narrow, by our tests, and can be under half the real one."]}, "run_times": {"this_property": ["r²SCAN+rVV10 single point with electric field gradients (8 atoms, 160 k-points, 800 eV cutoff): 95 s on 4 vCPUs (Intel Xeon).", "r²SCAN+rVV10 single point (8 atoms, 160 k-points): 48 s on 4 vCPUs (Intel Xeon).", "Together these used 9.5 vCPU-minutes."]}}